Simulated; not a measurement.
{"formula": "YNiP", "space_group": "P-6m2", "property": "orbital make-up of the electronic states", "method": {"name": "r²SCAN, with Löwdin's projections of the states", "program": "our DFT code", "known_error": "In our tests on 61 crystals, our DFT code and VASP agreed within 0.05 eV on a centre and 1 point on a share nine times in ten, but another choice of orbitals often changes a share by 10 to 60% of itself, and typically moves a centre by 0.1 eV, or by 0.3 for an early metal's d and 0.7 for a metal's p."}, "notes": ["Our DFT code projects the states on free atoms' orbitals, made orthogonal by Löwdin's method, and our own script averages over energy, so counts and shares are approximate.", "A shell's centre is the mean energy of the middle 80% of its filled states, over all its element's atoms, and its marks are the means around their 10% and 90% points. Its count includes its share of the bonds, so a formally empty shell has one too.", "Energies are from the Fermi level, and states are counted down to −12 eV, or −17 for Y 4d and P 3p. A shell may have gaps between its marks, so its centre is a mean and needn't be a level. Weight in a distant band can pull a mark far out, and the centre too.", "Densities of states are of both spins, and are converged to about 5%, except beside narrow peaks and in dips. Those at the Fermi level are averaged over about 0.1 eV, so beside a steep edge they take in its tail.", "The rest of the states lies in shells that aren't named, such as most elements' outer s, or in no orbital, as between the atoms. Most metals' empty p shells aren't projected on, so their neighbours' counts and shares take in part of that weight.", "The d shell of Y is wide enough to take in part of the neighbours' states, so its weight in the filled states and at the Fermi level can be too high."], "structure": {"cell": {"a": 3.868, "c": 11.698}, "sites": [["Y", "1a", 0, 0, 0], ["Y", "2g", 0, 0, 0.3328], ["Ni", "1d", "1/3", "2/3", 0.5], ["Ni", "2i", "2/3", "1/3", 0.162], ["P", "1f", "2/3", "1/3", 0.5], ["P", "2h", "1/3", "2/3", 0.1692]], "relaxed_in": "r²SCAN", "starting_structure": "a calculated one from the Alexandria database"}, "values": {"filled_shells": {"Y 4d": {"electrons_per_atom": 2.1, "centre_eV": -2.91, "lower_mark_eV": null, "upper_mark_eV": -0.4}, "Ni 3d": {"electrons_per_atom": 8.9, "centre_eV": -2.08, "lower_mark_eV": -4.0, "upper_mark_eV": -0.9}, "P 3p": {"electrons_per_atom": 4.0, "centre_eV": -3.96, "lower_mark_eV": -5.7, "upper_mark_eV": -1.0}}, "states_at_the_fermi_level_per_eV_per_atom": 0.51, "mean_states_per_eV_per_atom_in_ranges_from_the_fermi_level": {"−1.5 to 0 eV": 0.82, "−0.3 to 0 eV": 0.45, "0 to 0.3 eV": 0.41, "0 to 1.5 eV": 0.4}, "shares_at_the_fermi_level_percent": {"Y 4d": 50, "Ni 3d": 24, "P 3p": 12, "the rest": 14}, "states_at_the_fermi_level_per_eV_per_atom_of_its_element": {"Y 4d": 0.77, "Ni 3d": 0.38, "P 3p": 0.18}}, "ground_state": {"method": "r²SCAN", "program": "our DFT code", "energy_above_hull_meV_per_atom": 0, "magnetic_order": "none"}, "notes_on_the_results": {"notes": ["Part of Y 4d lies far down, among the s bands, which pull its lower mark down to −8.6 eV, so that isn't given as a value.", "Within 1.5 eV of the Fermi level the density of states, per eV and atom and averaged over about 0.1 eV, is highest (1.31) at −1.45 eV. It stays above half of that from −2.68 to −0.63 eV, which reaches beyond those 1.5 eV. Within 1.5 eV of the Fermi level it is lowest (0.22) at the upper end of that range."]}, "run_times": {"this_property": ["Our DFT code, r²SCAN single point with density of states (9 atoms, 363 k-points, 2,400-point k-mesh for the density of states): 15 s on 16 vCPUs (AMD EPYC)."]}}